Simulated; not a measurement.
{"formula": "CuHg2TeO6", "space_group": "C2/m", "property": "Bader charges", "method": {"name": "r²SCAN+U (U = 3 eV on Cu), with Bader's analysis of the density", "program": "our DFT code", "known_error": "In our tests on over 100 crystals, our DFT code's and VASP's mean charges of an element differed by 0.01 e in the median, and by about 0.3 e at most, in perchlorates, where our DFT code's match a calculation with all the electrons."}, "notes": ["A Bader charge is not an oxidation state: in a salt it's usually smaller, and in an alloy it also counts how the atoms share the space.", "Our own script averages the atoms' charges, and gives any maximum of the density on a bond between two like atoms of a non-metal or metalloid to those atoms.", "The values leave out spin–orbit coupling.", "The remaining notes are on the crystal's structure and ground state.", "In our tests on ten oxides and oxychlorides of divalent Cu, the gap in r²SCAN with a U missed measured ones by 0.4 eV on average, and was from 1.0 too narrow to 0.4 too wide.", "r²SCAN+U can choose the wrong magnetic order, or give one to a crystal that really has none."], "values": {"mean_charges_e": {"Cu": 1.28, "Hg": 1.13, "Te": 3.37, "O": -1.15}, "mean_basin_volumes_Å3": {"Cu": 10.0, "Hg": 17.4, "Te": 8.6, "O": 11.7}}, "structure": {"cell": {"a": 10.201, "b": 5.404, "c": 5.207, "beta": 120.4}, "sites": [["Cu", "2a", 0, 0, 0], ["Hg", "4i", 0.2413, 0, 0.7196], ["Te", "2d", 0, 0.5, 0.5], ["O", "4i", 0.295, 0, 0.1754], ["O", "8j", 0.0666, 0.2482, 0.3197]], "relaxed_in": "r²SCAN+U (U = 3 eV on Cu)", "starting_structure": "a calculated one from the Alexandria database"}, "ground_state": {"method": "r²SCAN+U", "program": "our DFT code", "energy_above_hull_meV_per_atom": 50, "magnetic_order": "antiferromagnetic"}, "run_times": {"this_property": ["Our DFT code, r²SCAN+U single point with Bader charges (20 atoms, 192 k-points, spin-polarised): 2.5 min on 16 vCPUs (Intel Xeon)."]}}